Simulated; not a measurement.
{"formula": "LiBeP", "space_group": "P4/nmm", "property": "point defect", "of": {"defect": "Si on P's site"}, "method": {"name": "HSE06 supercell at one k-point, with the atoms held where r²SCAN left them after a search in PBEsol, and corrected for its size", "program": "VASP 6.6.1, with our DFT code for the band gap and the permittivities, and pydefect 0.10.1 for the correction"}, "notes": ["Charges from +1 to −1 were calculated, in a supercell of 60 atoms whose images lie 10.1 Å apart. There, at one mean-value k-point, away from Γ, VASP relaxed ten defect structures with PBEsol, and then, with r²SCAN, the best at each charge that the defect held. A relaxation stops, often at its first step in the second functional, once it is predicted to gain under 4 meV more in the first or 8 meV in the second, and that gain is counted. One that runs out of steps may have up to 50 meV left. The size correction (after Kumagai and Oba) uses a static permittivity of 10.9 to 16.4 by axis.", "Only the nearest neighbours are listed, so longer bonds may be left out.", "The remaining notes are on the crystal's structure and ground state.", "The gap in r²SCAN is typically 20 to 30% too narrow, by our tests."], "caution": "Some of these results are doubtful; see the notes after them.", "values": {"host_band_gap_eV": 1.77, "stable_charges": [0, -1], "transition_levels": [{"charges": "0/-1", "above_valence_band_eV": null, "below_conduction_band_eV": null}]}, "structure": {"origin_choice": 2, "cell": {"a": 3.608, "c": 6.003}, "sites": [["Li", "2c", 0.25, 0.25, 0.3535], ["Be", "2a", 0.75, 0.25, 0], ["P", "2c", 0.25, 0.25, 0.783]], "relaxed_in": "r²SCAN", "starting_structure": "a measured one from the Crystallography Open Database"}, "ground_state": {"method": "r²SCAN", "program": "our DFT code", "energy_above_hull_meV_per_atom": 0, "magnetic_order": "none"}, "notes_on_the_results": {"notes": ["VASP then ran HSE06 on three of the defect's structures and on the perfect cell, with the atoms held. Those are the states that were stable in r²SCAN or might become so, and the hybrid hasn't tested any other charge. The valence-band top is the perfect cell's highest level, moved by r²SCAN's step from its k-point to the true top, and the gap of 1.8 eV is HSE06's by our DFT code.", "A carrier is widely spread in the hybrid. In so small a cell its exchange with itself and the size correction then make its level too deep, so that isn't settled. In our tests such acceptors came out 0.15 to 0.35 eV deeper than measured.", "As the Fermi level rises through the gap, the defect's charge goes from 0 to −1. (0/−1) isn't settled, and came out 0.53 eV above the valence-band top and 1.23 eV below the conduction-band bottom. No positive state was found to be stable in the gap (though the crossing (+1/0) lies only 0.13 eV inside the valence band).", "Counting from the valence-band top, the study from r²SCAN's energies, in the same gap, has (+1/0) at 0.14 eV; (0/−1) at 0.35 eV.", "At a charge of −1, it has 4 Be at 2.26 Å and 5 Li at 2.56 to 2.62 Å, where P had 4 Be at 2.23 Å and 5 Li at 2.58 to 2.68 Å. At a charge of 0, with one unpaired electron and 32% of the atoms' spin on one Si and two P, it has 4 Be at 2.26 to 2.30 Å and 5 Li at 2.56 to 2.65 Å, where P had 4 Be at 2.23 Å and 5 Li at 2.58 to 2.68 Å.", "At a charge of 0 a carrier has a wide orbital, which in so small a cell gains up to 0.17 eV too much by exchange with itself, so it may be bound that much less."], "on_the_method": {"known_error": "Only two deep acceptors' levels were checked, which were 0.06 and 0.13 eV deeper than measured."}}, "run_times": {"this_property": ["Our DFT code, r²SCAN single point (6 atoms, 128 k-points): 7 s on 4 vCPUs (Intel Xeon Platinum 8259CL).", "Our DFT code, HSE06 single point with band energies (6 atoms, 128 k-points, bands at 3 k-points): 17 s on 16 vCPUs (AMD EPYC).", "Our DFT code, r²SCAN single point with band energies (6 atoms, 216 k-points, bands at 4 k-points): 5 s on 4 vCPUs (AMD EPYC).", "Our DFT code, r²SCAN DFPT Γ-point phonons, permittivity and Born charges with their ground state (6 atoms, 192 k-points, 600-point k-mesh for the density and further k-points of its own for the field's response): 35 s on 4 vCPUs (AMD EPYC).", "pydefect, finite-size charge corrections, 12 runs: 2 to 4 s each on 4 vCPUs, summing to 26 s.", "Its runs, timed or not, include those on the perfect crystal, and the semilocal search for the defect's structures."]}}